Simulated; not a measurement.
{"formula": "Li5CoCl8", "space_group": "Cmmm", "property": "spin–orbit splittings at the band edges", "method": {"name": "r²SCAN with spin–orbit coupling", "program": "dft", "known_error": "In our tests on 11 semiconductors with no atom heavier than tellurium, r²SCAN's split-off energies were typically 5% under the measured ones (in Carrier and Wei, arXiv:cond-mat/0403409), while its gaps are usually too narrow, and its spin splittings have had only one test against measurement (Sakano et al., arXiv:1205.3005)."}, "notes": ["The bands, and so the gap, were made self-consistent with spin–orbit coupling, with no atom moved.", "The crystal has an inversion, which with time reversal keeps every level twofold, so no band's spins are split.", "Coordinates of k are in the reciprocal axes of the conventional cell.", "The remaining notes are on the crystal's structure and ground state.", "In a compound of low-spin Fe, Co or Ni without moments, the gap in r²SCAN+U can be too wide as well as too narrow."], "values": {"r²SCAN_gap_without_the_coupling_eV": 2.06, "r²SCAN_gap_with_the_coupling_eV": 2.05, "valence_top_at": "zone-boundary point k = (0.5, 0.5, 0)", "conduction_bottom_at": "zone-boundary point k = (0.5, 0.5, 0.5)", "valence_spin_splitting_meV": 0, "valence_spin_splitting_coefficient_α_eV_Å": 0, "conduction_spin_splitting_meV": 0, "conduction_spin_splitting_coefficient_α_eV_Å": 0}, "structure": {"cell": {"a": 7.198, "b": 10.027, "c": 7.168}, "sites": [["Li", "2a", 0, 0, 0], ["Li", "8m", 0.25, 0.25, 0.2356], ["Co", "2d", 0, 0, 0.5], ["Cl", "4i", 0, 0.2535, 0], ["Cl", "4j", 0, 0.2263, 0.5], ["Cl", "8o", 0.2238, 0, 0.2762]], "relaxed_in": "r²SCAN+U (U = 2.3 eV on Co)", "starting_structure": "a calculated one, made by putting other elements into a structure from the Materials Project or the Crystallography Open Database and relaxing it with the learned potential PET-OMat"}, "ground_state": {"method": "r²SCAN+U", "program": "dft", "energy_above_hull_meV_per_atom": 29, "magnetic_order": "none"}, "notes_on_the_results": {"notes": ["Without the coupling, the valence edge at the zone-boundary point k = (0.5, 0.5, 0) has three levels within 222 meV. With it, the second pair of levels there lies 121 meV lower than the first, and the third 246 meV lower. The closest fit to one threefold level has a split-off energy of 89 meV. That doesn't count as a value, since unrelated levels can fit an energy so far under their spread by chance.", "Without the coupling, the conduction edge isn't a threefold level that lies clear of the other bands, so it gets no split-off energy."]}, "run_times": {"this_property": ["r²SCAN single point, 2 runs (14 atoms): 11 s (48 k-points) and 23 s (144 k-points) on 4 vCPUs (Intel Xeon).", "r²SCAN single point with band energies, 2 runs (14 atoms, 48 k-points): 12 s (bands at 31 k-points) and 23 s (bands at 54 k-points) on 4 vCPUs (Intel Xeon).", "r²SCAN+SOC single point with band energies (14 atoms, 48 k-points, with a search for the band edges over many further k-points): 15 s on 16 vCPUs (Intel Xeon).", "Together these used 8.6 vCPU-minutes."]}}